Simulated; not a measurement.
{"formula": "Ba2Ca3Pd4", "space_group": "P2_1/c", "property": "orbital make-up of the electronic states", "method": {"name": "r²SCAN, with Löwdin's projections of the states", "program": "our DFT code", "known_error": "In our tests on 61 crystals, our DFT code and VASP agreed within 0.05 eV on a centre and 1 point on a share nine times in ten, but another choice of orbitals often changes a share by 10 to 60% of itself, and typically moves a centre by 0.1 eV, or by 0.3 for an early metal's d and 0.7 for a metal's p."}, "notes": ["Our DFT code projects the states on free atoms' orbitals, made orthogonal by Löwdin's method, and our own script averages over energy, so counts and shares are approximate.", "A shell's centre is the mean energy of the middle 80% of its filled states, over all its element's atoms, and its marks are the means around their 10% and 90% points. Its count includes its share of the bonds, so a formally empty shell has one too.", "Energies are from the Fermi level, and states are counted down to −12 eV, or −17 for Ba 5p. A shell may have gaps between its marks, so its centre is a mean and needn't be a level. Weight in a distant band can pull a mark far out, and the centre too.", "Densities of states are of both spins, and are converged to about 5%, except beside narrow peaks and in dips. Those at the Fermi level are averaged over about 0.1 eV, so beside a steep edge they take in its tail.", "The empty d shells of Ba and Ca are projected on for the shares, and not for the counts.", "The d shells of Ba and Ca are wide enough to take in part of the neighbours' states, so their weight at the Fermi level can be too high.", "These states are calculated without spin–orbit coupling, which would split Ba 5p."], "caution": "Some of these results are doubtful; see the notes after them.", "values": {"filled_shells": {"Ba 5p": {"electrons_per_atom": 6.0, "centre_eV": -13.89, "lower_mark_eV": -14.1, "upper_mark_eV": -13.7}, "Pd 4d": {"electrons_per_atom": 9.7, "centre_eV": -2.72, "lower_mark_eV": -3.4, "upper_mark_eV": -2.1}}, "states_at_the_fermi_level_per_eV_per_atom": 0.4, "mean_states_per_eV_per_atom_in_ranges_from_the_fermi_level": {"−1.5 to 0 eV": 0.39, "−0.3 to 0 eV": 0.35, "0 to 0.3 eV": 0.46, "0 to 1.5 eV": 0.66}, "shares_at_the_fermi_level_percent": {"Ba 5d": 27, "Ca 3d": 24, "Pd 4d": 8, "the rest": 40}, "states_at_the_fermi_level_per_eV_per_atom_of_its_element": {"Ba 5d": 0.49, "Ca 3d": 0.29, "Pd 4d": 0.074}}, "structure": {"cell": {"a": 8.083, "b": 8.108, "c": 7.936, "beta": 108.58}, "sites": [["Ba", "4e", 0.3063, 0.1754, 0.4261], ["Ca", "2a", 0, 0, 0], ["Ca", "4e", 0.2512, 0.6719, 0.2486], ["Pd", "4e", 0.002, 0.6219, 0.8775], ["Pd", "4e", 0.4114, 0.5373, 0.6203]], "relaxed_in": "r²SCAN", "starting_structure": "a calculated one from the Alexandria database"}, "ground_state": {"method": "r²SCAN", "program": "our DFT code", "energy_above_hull_meV_per_atom": 0, "magnetic_order": "none"}, "notes_on_the_results": {"notes": ["Within 1.5 eV of the Fermi level the density of states, per eV and atom and averaged over about 0.1 eV, is highest (1.29) at the upper end of that range. Within 1.5 eV of the Fermi level it is lowest (0.086) at −0.75 eV.", "The rest of the states lies in shells that aren't named, such as most elements' outer s, or in no orbital, as between the atoms. At the Fermi level it is so large that the named shells are a poor description. Most metals' empty p shells aren't projected on, so their neighbours' counts and shares take in part of that weight."]}, "run_times": {"this_property": ["Our DFT code, r²SCAN single point with density of states, 2 runs (18 atoms, 5×5×5 k-mesh, 648-point k-mesh for the density of states): 94 s to 1.9 min each on 16 vCPUs (AMD EPYC).", "Of these, the runs added for the analysis of the shells (methods run: r²SCAN) used 31 vCPU-minutes.", "Of these, the runs added for the analysis of the Fermi level (methods run: r²SCAN) used 25 vCPU-minutes.", "A calculation may also rest on runs that weren't added for it."]}}